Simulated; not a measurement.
{"formula": "Rh3Pt4", "space_group": "Immm", "property": "orbital make-up of the electronic states", "method": {"name": "r²SCAN, with Löwdin's projections of the states", "program": "our DFT code", "known_error": "In our tests on 61 crystals, our DFT code and VASP agreed within 0.05 eV on a centre and 1 point on a share nine times in ten, but another choice of orbitals often changes a share by 10 to 60% of itself, and typically moves a centre by 0.1 eV, or by 0.3 for an early metal's d and 0.7 for a metal's p."}, "notes": ["Our DFT code projects the states on free atoms' orbitals, made orthogonal by Löwdin's method, and our own script averages over energy, so counts and shares are approximate.", "A shell's centre is the mean energy of the middle 80% of its filled states, over all its element's atoms, and its marks are the means around their 10% and 90% points. Its count includes its share of the bonds, so a formally empty shell has one too.", "Energies are from the Fermi level, and states are counted down to −12 eV. A shell may have gaps between its marks, so its centre is a mean and needn't be a level. Weight in a distant band can pull a mark far out, and the centre too.", "Densities of states are of both spins, and are converged to about 5%, except beside narrow peaks and in dips. Those at the Fermi level are averaged over about 0.1 eV, so beside a steep edge they take in its tail.", "The rest of the states lies in shells that aren't named, such as most elements' outer s, or in no orbital, as between the atoms. Most metals' empty p shells aren't projected on, so their neighbours' counts and shares take in part of that weight.", "These states are calculated without spin–orbit coupling, which would split Pt 5d.", "The remaining notes are on the crystal's structure and ground state.", "The magnetic orders were compared without spin–orbit coupling, which is strong on Rh, and can change which is lowest."], "caution": "The crystal's structure or ground state is in some doubt; see the notes after the results.", "structure": {"cell": {"a": 2.743, "b": 3.891, "c": 19.246}, "sites": [["Rh", "2a", 0, 0, 0], ["Rh", "4i", 0, 0, 0.1418], ["Pt", "4i", 0, 0, 0.2869], ["Pt", "4i", 0, 0, 0.429]], "relaxed_in": "r²SCAN", "starting_structure": "a calculated one from the Alexandria database"}, "values": {"filled_shells": {"Rh 4d": {"electrons_per_atom": 8.2, "centre_eV": -2.79, "lower_mark_eV": -5.8, "upper_mark_eV": -0.5}, "Pt 5d": {"electrons_per_atom": 8.9, "centre_eV": -3.73, "lower_mark_eV": -6.1, "upper_mark_eV": -0.9}}, "states_at_the_fermi_level_per_eV_per_atom": 1.54, "mean_states_per_eV_per_atom_in_ranges_from_the_fermi_level": {"−1.5 to 0 eV": 1.27, "−0.3 to 0 eV": 1.54, "0 to 0.3 eV": 1.42, "0 to 1.5 eV": 0.79}, "shares_at_the_fermi_level_percent": {"Rh 4d": 52, "Pt 5d": 44, "the rest": 4}, "states_at_the_fermi_level_per_eV_per_atom_of_its_element": {"Rh 4d": 1.87, "Pt 5d": 1.19}}, "ground_state": {"method": "r²SCAN", "program": "our DFT code", "energy_above_hull_meV_per_atom": 9, "magnetic_order": "ferromagnetic", "kind_of_order_is_decided_in_this_method": false}, "notes_on_the_results": {"notes": ["Within 1.5 eV of the Fermi level the density of states, per eV and atom and averaged over about 0.1 eV, is highest (1.56) at −0.05 eV. Within 1.5 eV of the Fermi level it is lowest (0.24) at +1.35 eV.", "The remaining notes are on the crystal's structure and ground state.", "The magnetic order is undecided, since the lowest states are too close to rank with confidence. DFT often gives a metal weak moments that the real one lacks, so this one's may not be real.", "Spin–orbit coupling takes the ground state's largest spin moment from 0.76 to 0.53 μB."]}, "run_times": {"this_property": ["Our DFT code, r²SCAN single point with density of states, 2 runs (7 atoms, 24×24×24 k-mesh for the density of states, spin-polarised): 2.5 min (13×13×13 k-mesh) and 5.0 min (20×20×20 k-mesh) on 16 vCPUs (AMD EPYC)."]}}